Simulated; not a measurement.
{"formula": "Ba2ZnGa", "space_group": "R3m", "property": "plasma frequency and Fermi velocity", "method": {"name": "r²SCAN+rVV10", "program": "The DFT code and BoltzTraP2 26.3.1", "known_error": "In our tests on 28 metals, its plasma frequencies missed the measured ones by 13% in the median and were mostly too high, most of all in the magnets Fe and FeSn, at 1.7 and 2.6 times the measured."}, "notes": ["BoltzTraP2 interpolated the bands from 4424 irreducible k-points. The sums over the Fermi surface are at 300 K, without spin–orbit coupling, averaged over magnetic domains. The plasma frequency is Drude's, unscreened. All electrons are taken to have one mean free path λ, which isn't calculated. Correlations that make electrons heavier are left out.", "These are the figures of the magnetic order that is given, and can change much with that order."], "caution": "The crystal's structure or ground state is in some doubt; see the notes after the results.", "values": {"plasma_frequency_eV": 1.22, "rms_fermi_velocity_1e5_m_per_s": 1.95, "resistivity_times_mean_free_path_1e-16_ohm_m2": 77.5, "lowest_plasma_frequency_eV": 0.67, "highest_plasma_frequency_eV": 1.41, "resistivity_times_mean_free_path_along_best_axis_1e-16_ohm_m2": 59.8, "resistivity_times_mean_free_path_along_worst_axis_1e-16_ohm_m2": 190}, "structure": {"cell": {"a": 4.555, "c": 26.052}, "sites": [["Ba", "3a", 0, 0, 0], ["Ba", "3a", 0, 0, 0.169], ["Zn", "3a", 0, 0, 0.4179], ["Ga", "3a", 0, 0, 0.7517]], "relaxed_in": "r²SCAN+rVV10", "starting_structure": "a calculated one from the Alexandria database"}, "ground_state": {"method": "r²SCAN+rVV10", "program": "dft", "energy_above_hull_meV_per_atom": 16, "magnetic_order": "antiferromagnetic"}, "notes_on_the_results": {"notes": ["The plasma frequency is 1.41 eV in the ab plane and 0.67 along c, with a root mean square of 1.22. On their own k-mesh, these sums have 0.58 states per eV and atom at the Fermi level.", "The resistivity times λ is 59.8 × 10⁻¹⁶ Ω m² in the ab plane and 190 along c, with a harmonic mean of 77.5.", "The remaining notes are on the crystal's structure and ground state.", "Another structure of this formula, one from Alexandria in space group P2_1/m, lies 10 meV per atom below the crystal.", "Each spin is spread over several atoms or lies between them. The spin density's absolute value adds up to 0.70 μB per formula unit, and the moments within atomic spheres, without their signs, to 0.06. The state that counts as parallel spins has a net moment of 0.96 μB per formula unit. DFT often gives a metal weak moments that the real one lacks, so this one's may not be real.", "In its magnetic order, a distortion strains the crystal by up to 1.0% and shifts atoms by up to 0.05 Å, which is averaged out in the structure that is given."]}, "run_times": {"this_property": ["r²SCAN+rVV10 single point with band energies, 11 runs (8 atoms, 968 k-points, spin-polarised): from 1.9 min (bands at 320 k-points) to 6.7 min (bands at 516 k-points) on 16 vCPUs, summing to 45 min.", "BoltzTraP2, band interpolation and Boltzmann transport, 4 runs (8 atoms, 12 bands): from 3 s (69 irreducible k-points) to 15 s (1,453 irreducible k-points) on 16 vCPUs (AMD EPYC), summing to 29 s.", "BoltzTraP2, band interpolation and Boltzmann transport (8 atoms, 12 bands, 4,424 irreducible k-points): 55 s on 32 vCPUs (AMD EPYC).", "Together these used 13 vCPU-hours."]}}